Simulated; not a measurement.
{"formula": "Rb2PbSeS", "space_group": "P2_1/m", "property": "relaxed structure and formation energy", "method": {"name": "r²SCAN+rVV10", "program": "dft"}, "notes": ["A learned potential took the relaxation's first steps, and DFT finished it. No distortion of lower symmetry was looked for, except any that an order of spins or orbitals brings, so the crystal may be unstable against one.", "The values with spin–orbit coupling rest on a further run, with no atom moved. All the others leave it out. In our tests on four compounds of Pb, formation energies lay 0.12 eV per atom below measured enthalpies on average without the coupling, and 0.03 below with it.", "The hull is built from a list of measured and predicted phases of these elements, in the same method. Most of those were relaxed by a learned potential and then loosely by DFT, which in a few left the potential's cell as it was.", "Without spin–orbit coupling, which lowers free atoms of Tl, Pb, Bi and Po, the cohesive energy is too high.", "A label such as Rb1 counts that element's sites, in the structure's order.", "The formation energy is relative to bcc Rb, fcc Pb, trigonal Se and orthorhombic S₈.", "Our list of phases has no other structure of this formula, so none was compared.", "With spin–orbit coupling a gap in r²SCAN+rVV10 is usually too narrow, so it needn't be nearer the real one than the gap without."], "caution": "Some of these results are doubtful; see the notes after them.", "values": {"formation_energy_eV_per_atom": -1.045, "energy_above_hull_meV_per_atom": 16, "cohesive_energy_eV_per_atom": 3.15, "band_gap_eV": 1.45, "gap_is_direct": false, "least_direct_gap_eV": 1.67, "density_g_per_cm3": 4.22, "volume_Å3_per_atom": 38.52, "magnetic_order": "none", "formation_energy_with_spin_orbit_eV_per_atom": -1.019, "band_gap_with_spin_orbit_eV": 1.31, "least_direct_gap_with_spin_orbit_eV": 1.53, "dimensions_of_bonding": 3, "is_polar": false, "nearest_neighbours_Å": {"Pb–S": 2.55, "Pb–Se": 2.91, "Rb–S": 3.21}, "neighbours": {"Rb1": "3 S (1 at 3.21 and 2 at 3.36 Å), 1 Pb at 3.53 Å and 2 Se at 3.83 Å", "Rb2": "2 S at 3.27 Å and 3 Se (1 at 3.46 and 2 at 3.47 Å) [distorted RbS₂Se₃ square pyramid]", "Pb": "1 S at 2.55 Å and 2 Se at 2.91 Å [PbSSe₂ trigonal pyramid]", "Se": "2 Pb at 2.91 Å (98° apart) and 5 Rb (1 at 3.46, 2 at 3.47 and 2 at 3.83 Å)", "S": "1 Pb at 2.55 Å and 5 Rb (1 at 3.21, 2 at 3.27 and 2 at 3.36 Å)"}, "shortest_distances_of_other_pairs_Å": {"Pb–Pb": 3.47}, "lowest_mixture_of_other_formulas": [{"formula": "Rb4PbSe3", "space_group": "Pbca", "share_of_atoms": 0.533, "formation_energy_eV_per_atom": -1.148, "structure_is_by_analogy": true}, {"formula": "Rb2Pb2S3", "space_group": "C2/c", "share_of_atoms": 0.467, "formation_energy_eV_per_atom": -0.96, "structure_is_from": "OQMD"}], "energy_above_that_mixture_meV_per_atom": 16}, "structure": {"cell": {"a": 9.246, "b": 4.392, "c": 9.69, "beta": 101.82}, "sites": [["Rb", "2e", 0.1392, 0.25, 0.3888], ["Rb", "2e", 0.293, 0.25, 0.9107], ["Pb", "2e", 0.5155, 0.25, 0.3651], ["Se", "2e", 0.6287, 0.25, 0.8063], ["S", "2e", 0.7857, 0.25, 0.343]], "relaxed_in": "r²SCAN+rVV10", "before_relaxation": {"source": "a calculated one from the Alexandria database", "space_group": "P2_1/m", "cell": {"a": 9.449, "b": 4.482, "c": 9.885, "beta": 102.75}, "sites": [["Rb", "2e", 0.1393, 0.25, 0.3947], ["Rb", "2e", 0.2956, 0.25, 0.9077], ["Pb", "2e", 0.5173, 0.25, 0.3625], ["Se", "2e", 0.6272, 0.25, 0.8058], ["S", "2e", 0.7857, 0.25, 0.3424]]}}, "notes_on_the_results": {"notes": ["Through its 2 Se and 1 S, Pb shares corners with 2 Pb (Pb–Se–Pb 98°). That count leaves out Rb.", "The relaxed crystal is itself among the listed phases, one from Alexandria.", "No moments survive from a start with parallel spins.", "The band gap is indirect, from a point near k = (0.48, 0.13, 0.04) to a point near k = (0.16, 0, −0.32). The least direct gap lies at Γ. Here k is in the reciprocal axes of the conventional cell.", "Spin–orbit coupling narrows the gap in r²SCAN+rVV10 little, if at all. In our tests on such compounds of Pb, Bi or Po, that gap was typically 20 to 30% narrower than HSE06's, which may itself be too wide."], "on_the_method": {"known_error": "On compounds with a large volume per atom in our tests, it missed measured formation enthalpies by 0.06 eV per atom and volumes by 1.7% on average. Its competing phases and elements may have used any of our builds. Put on one zero, their energies agreed within 0.13 meV per atom in nine of ten, but about one magnetic run in fifty ended in another state."}}, "run_times": {"relaxation_and_ground_state": ["The learned potential PET-MAD, first guess at the structure, which DFT may not use (10 atoms): 13 s on 4 vCPUs (AMD EPYC).", "r²SCAN+rVV10 single point, 2 runs (10 atoms): 9 s (16 k-points) and 28 s (30 k-points, spin-polarised) on 4 vCPUs.", "r²SCAN+rVV10 relaxation, 2 runs (10 atoms): 8 s (100 k-points, 2 steps) and 13 s (30 k-points, 8 steps) on 16 vCPUs (AMD EPYC).", "r²SCAN+rVV10 single point with band energies (10 atoms, 24 k-points, bands at 86 k-points): 10 s on 16 vCPUs (AMD EPYC).", "r²SCAN+rVV10 single point with band energies, 2 runs (10 atoms, 24 k-points): 12 s (bands at 21 k-points) and 18 s (bands at 15 k-points) on 4 vCPUs (AMD EPYC).", "r²SCAN+rVV10+SOC single point with band energies, 2 runs (10 atoms, 16 k-points): 11 s (bands at 14 k-points) and 14 s (with a search for the band edges over many further k-points) on 16 vCPUs (AMD EPYC).", "Together these used 20 vCPU-minutes."]}}